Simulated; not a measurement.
{"formula": "Ag7PbP3S12", "space_group": "P2_1/c", "property": "relaxed structure and ground state", "method": {"name": "LAK", "program": "VASP 6.6.1", "in_general": "The crystal is relaxed with density functional theory in VASP, a plane-wave PAW code, using LAK, a meta-GGA functional, with spin. DFT starts from a learned potential's guess (PET-MAD or PET-OMat) where that lies near the starting structure, and from the starting structure too where the guess goes far. A few collinear magnetic orders are tried wherever a moment survives, and the relaxation keeps the starting symmetry unless such an order lowers it. All this is at 0 K, for perfectly ordered crystals, without zero-point energy, spin–orbit coupling, a Hubbard U or long-range dispersion forces. VASP gives the energies, forces and stresses, and our own optimiser moves the atoms and the cell, with the stress corrected for the finite cutoff.", "caveats": ["Spin–orbit coupling, which is left out, may narrow this gap. In our tests on 186 insulators with lead, pooled over methods from PBE and r²SCAN to hybrids and G₀W₀, it took 0.3 eV off the gap in the median, and up to 1.4."]}, "values": {"volume_Å3_per_atom": 23.68, "density_g_per_cm3": 4.39, "formation_energy_eV_per_atom": -0.392, "band_gap_eV": 2.39, "least_direct_gap_eV": 2.39, "magnetic_order": "none"}, "structure": {"cell": {"a": 11.141, "b": 10.249, "c": 21.851, "beta": 119.2}, "sites": [["Ag", "4e", 0.0238, 0.11, 0.4238], ["Ag", "4e", 0.0373, 0.6036, 0.5693], ["Ag", "4e", 0.3152, 0.1104, 0.2401], ["Ag", "4e", 0.3362, 0.6234, 0.0858], ["Ag", "4e", 0.3596, 0.6428, 0.9162], ["Ag", "4e", 0.3827, 0.5032, 0.5323], ["Ag", "4e", 0.3885, 0.1045, 0.7574], ["Pb", "4e", 0.0747, 0.5436, 0.289], ["P", "4e", 0.031, 0.7449, 0.418], ["P", "4e", 0.3165, 0.7477, 0.732], ["P", "4e", 0.3307, 0.2496, 0.405], ["S", "4e", 0.0803, 0.2457, 0.6891], ["S", "4e", 0.099, 0.2464, 0.0418], ["S", "4e", 0.1219, 0.2417, 0.3521], ["S", "4e", 0.1411, 0.5702, 0.4366], ["S", "4e", 0.1702, 0.6038, 0.9542], ["S", "4e", 0.2044, 0.7172, 0.7826], ["S", "4e", 0.2424, 0.5843, 0.1714], ["S", "4e", 0.2868, 0.5951, 0.6642], ["S", "4e", 0.3806, 0.0753, 0.8733], ["S", "4e", 0.4029, 0.25, 0.0106], ["S", "4e", 0.4098, 0.0941, 0.3755], ["S", "4e", 0.4811, 0.239, 0.196]], "relaxed_in": "LAK", "starting_structure": "a measured one from the Crystallography Open Database", "before_relaxation": {"space_group": "P2_1/c", "cell": {"a": 10.74, "b": 9.899, "c": 21.078, "beta": 118.68}, "sites": [["Ag", "4e", 0.0198, 0.1054, 0.4298], ["Ag", "4e", 0.0321, 0.6089, 0.5712], ["Ag", "4e", 0.3215, 0.1099, 0.2414], ["Ag", "4e", 0.3365, 0.6953, 0.0858], ["Ag", "4e", 0.3581, 0.6426, 0.9187], ["Ag", "4e", 0.3824, 0.5097, 0.5307], ["Ag", "4e", 0.3886, 0.1053, 0.7566], ["Pb", "4e", 0.0662, 0.5434, 0.2809], ["P", "4e", 0.0272, 0.7434, 0.417], ["P", "4e", 0.3133, 0.7493, 0.732], ["P", "4e", 0.3305, 0.2486, 0.4052], ["S", "4e", 0.0863, 0.2434, 0.6935], ["S", "4e", 0.1126, 0.2418, 0.0444], ["S", "4e", 0.115, 0.2376, 0.3516], ["S", "4e", 0.1424, 0.567, 0.4332], ["S", "4e", 0.173, 0.6031, 0.9599], ["S", "4e", 0.1973, 0.7095, 0.7837], ["S", "4e", 0.2389, 0.5788, 0.1696], ["S", "4e", 0.286, 0.5947, 0.66], ["S", "4e", 0.3788, 0.0693, 0.8726], ["S", "4e", 0.4021, 0.2494, 0.0137], ["S", "4e", 0.4211, 0.092, 0.3771], ["S", "4e", 0.4795, 0.2376, 0.1927]]}}, "measured": ["The calculation began from the structure of COD 4344998 (Fan et al., Inorganic Chemistry, 2017, doi:10.1021/acs.inorgchem.6b02667)."], "notes_on_the_results": {"notes": ["Relaxed Ag₇PbP₃S₁₂: space group P2_1/c, 92 atoms in the primitive cell, 23.68 Å³ per atom, 4.39 g/cm³", "Neighbours: Ag1 and Ag3 have 4 S at 2.60 to 2.80 Å and 1 Ag at 3.01 to 3.03 Å [AgS₄, with angles of 93 to 122°]. Ag2 has 3 S (1 at 2.53, 1 at 2.60 and 1 at 2.63 Å) and 1 Ag at 3.03 Å [AgS₃ trigonal plane]. Ag4 has 3 S (1 at 2.55, 1 at 2.56 and 1 at 2.58 Å) [AgS₃ trigonal plane]. Ag5 has 4 S at 2.58 to 2.74 Å [AgS₄, with angles of 91 to 127°]. Ag6 has 3 S (1 at 2.54, 1 at 2.57 and 1 at 2.67 Å) [AgS₃, flat, with angles of 105, 106 and 148°]. Ag7 has 5 S (3 at 2.59 to 2.63 and 2 at 3.16 to 3.33 Å) and 1 Ag at 3.01 Å [1 more S at 3.75 Å]. Pb has 6 S at 2.88 to 3.44 Å [2 more S at 3.70 to 3.81 Å]. P1, P2 and P3 have 4 S at 2.03 to 2.09 Å. S1 has 1 P at 2.05 Å, 2 Ag at 2.73 and 3.33 Å and 1 Pb at 2.95 Å. S2, S10 and S12 have 1 P at 2.03 to 2.04 Å and 2 Ag at 2.58 to 2.80 Å. S3 has 1 P at 2.03 Å, 1 Ag at 2.67 Å (P–S–Ag 112°) and 2 Pb at 3.32 and 3.44 Å. S4 and S9 have 1 P at 2.09 Å, 2 Ag at 2.54 to 2.63 Å and 1 Pb at 2.95 to 3.22 Å. S5, S7 and S11 have 1 P at 2.06 to 2.08 Å and 3 Ag at 2.55 to 2.74 Å. S6 has 1 P at 2.06 Å, 1 Ag at 2.68 Å and 1 Pb at 2.88 Å. S8 has 1 P at 2.07 Å and 3 Ag (1 at 2.53, 1 at 2.60 and 1 at 3.16 Å). The shortest Ag–P distance is 3.50 Å and Pb–P 3.71 Å.", "DFT ends in this structure both from the starting structure and from a learned potential's guess.", "Formation energy: −0.392 eV per atom, from fcc Ag (space group Fm-3m), fcc Pb (space group Fm-3m), black P (space group Cmce; measured enthalpies usually start from red P or else from white P, which lies higher) and orthorhombic S₈ (space group Fddd).", "Magnetism: no moments survive from a start with parallel spins.", "Band gap (LAK): 2.39 eV, direct, at Γ. Spin–orbit coupling, which is left out, may narrow this gap. In our tests on 186 insulators with lead, pooled over methods from PBE and r²SCAN to hybrids and G₀W₀, it took 0.3 eV off the gap in the median, and up to 1.4."]}, "run_times": {"this_calculation": ["The learned potential PET-MAD, first guess at the structure, which DFT may not use (92 atoms): 18 s on 4 vCPUs (Intel Xeon).", "VASP, LAK single point, 2 runs (92 atoms, 4 k-points, spin-polarised, light settings): 49 to 79 min each on 16 vCPUs.", "VASP, LAK single point (92 atoms, 12 k-points): 71 min on 32 vCPUs (AMD EPYC).", "The learned potential PET-OMat, finite-difference Hessian to precondition DFT's relaxation, 3 runs (92 atoms): 29 to 61 s each on 4 vCPUs, summing to 2.2 min.", "VASP, LAK relaxation, unconverged (92 atoms, 4 k-points, 26 steps): 8.7 h on 32 vCPUs (Intel Xeon).", "VASP, LAK relaxation, 2 runs (92 atoms, 4 k-points): 6.0 h (20 steps) and 6.1 h (13 steps) on 32 vCPUs (AMD EPYC).", "VASP, LAK single point with band energies (92 atoms, 9 k-points, bands at 43 k-points): 4.0 h on 32 vCPUs (AMD EPYC).", "Together these used 865 vCPU-hours."]}}